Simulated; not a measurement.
{"formula": "RbSc(SeO3)2", "space_group": "P6_3mc", "property": "relaxed structure and ground state", "method": {"name": "PBE+D3", "program": "dft", "in_general": "The crystal is relaxed with density functional theory in a plane-wave PAW code, using PBE+D3, with spin. That is PBE, a GGA functional, with the D3(BJ) correction for dispersion forces. DFT starts from a learned potential's guess (PET-MAD or PET-OMat) where that lies near the starting structure, and from the starting structure too where the guess goes far. A few collinear magnetic orders are tried wherever a moment survives, and the relaxation keeps the starting symmetry unless such an order lowers it. All this is at 0 K, for perfectly ordered crystals, without zero-point energy, spin–orbit coupling or a Hubbard U."}, "values": {"volume_Å3_per_atom": 16.77, "density_g_per_cm3": 3.81, "formation_energy_eV_per_atom": -1.793, "band_gap_eV": 4.17, "least_direct_gap_eV": 4.19, "magnetic_order": "none"}, "structure": {"cell": {"a": 5.652, "c": 12.123}, "sites": [["Rb", "2b", "1/3", "2/3", 0], ["Sc", "2b", "1/3", "2/3", 0.3099], ["Se", "2a", 0, 0, 0.3452], ["Se", "2b", "1/3", "2/3", 0.6504], ["O", "6c", 0.1567, 0.8433, 0.4112], ["O", "6c", 0.4916, 0.5084, 0.7106]], "relaxed_in": "PBE+D3", "starting_structure": "a measured one from the Crystallography Open Database", "before_relaxation": {"space_group": "P6_3mc", "cell": {"a": 5.593, "c": 12.233}, "sites": [["Rb", "2b", "1/3", "2/3", 0], ["Sc", "2b", "1/3", "2/3", 0.31], ["Se", "2a", 0, 0, 0.346], ["Se", "2b", "1/3", "2/3", 0.6551], ["O", "6c", 0.1559, 0.8441, 0.4097], ["O", "6c", 0.4894, 0.5106, 0.7129]]}}, "measured": ["Measured at 298 K: a = 5.593 Å and c = 12.233 Å (Song and Ok, Inorganic Chemistry, 2015; COD 4342920). The relaxed volume is 1.2% larger. In the measured cell, the relaxed fractional coordinates put every atom within 0.05 Å of its measured place."], "notes_on_the_results": {"notes": ["Relaxed RbSc(SeO₃)₂: space group P6_3mc, 20 atoms in the primitive cell, 16.77 Å³ per atom, 3.81 g/cm³", "Neighbours: Rb has 9 O (6 at 3.03 and 3 at 3.07 Å). Sc has 6 O (3 at 2.09 and 3 at 2.12 Å) [ScO₆ octahedron]. Se1 has 3 O at 1.73 Å [SeO₃ trigonal pyramid]. Se2 has 3 O at 1.71 Å [SeO₃ trigonal pyramid]. O1 has 1 Se at 1.73 Å, 1 Sc at 2.12 Å (Se–O–Sc 117°) and 2 Rb at 3.03 Å. O2 has 1 Se at 1.71 Å, 1 Sc at 2.09 Å (Se–O–Sc 170°) and 1 Rb at 3.07 Å. The shortest Rb–Sc distance is 3.76 Å.", "Formation energy: −1.793 eV per atom, from bcc Rb (space group Im-3m), hcp Sc (space group P6_3/mmc), trigonal Se (space group P3_121) and O₂ molecules.", "Magnetism: no moments survive from a start with parallel spins.", "Band gap (PBE+D3): 4.17 eV, indirect, from a point near k = (0.12, 0, 0) to A. The least direct gap is 4.19 eV, at Γ. Here k is in the reciprocal axes of the conventional cell."]}, "run_times": {"this_calculation": ["PBE+D3 single point, 2 runs (20 atoms): 15 s (147 k-points) and 23 s (32 k-points, spin-polarised) on 4 vCPUs (Intel Xeon).", "PBE+D3 relaxation (20 atoms, 32 k-points, 6 steps): 24 s on 4 vCPUs (Intel Xeon).", "PBE+D3 single point with band energies, 2 runs (20 atoms, 32 k-points): 33 s (bands at 19 k-points) and 71 s (bands at 38 k-points) on 4 vCPUs (Intel Xeon).", "s-dftd3, D3 dispersion energies at several volumes (20 atoms): 1 s on 4 vCPUs (AMD EPYC).", "Together these used 11 vCPU-minutes."]}}